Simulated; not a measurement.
{"material": "ZnO with Be on 25% of the cation sites, as a (0001) film at 0% biaxial strain", "wanted": "its permittivity, stiffness and piezoelectric constants", "series": ["ZnO with n Be on cation sites, in a cell of 48 formula units, as a film at 0% strain: the number n changes", "ZnO with 12 X on cation sites, in a cell of 48 formula units, as a film at 0% strain: the element X changes", "ZnO with 12 Be on cation sites, in a cell of 48 formula units, as a film: the strain changes"], "method": "Plane-wave PAW DFT in our DFT code, at 0 K, in a neutral periodic cell of 48 formula units, Zn36Be12O48, with a smooth cutoff centred at 570 eV (510 in HSE06). Structures were searched with the learned potential PET-MAD, and relaxed on the forces of r²SCAN+rVV10. The cations are in one fixed quasi-random arrangement. The film is a bulk cell with no surfaces, whose plane is held at this strain from the same composition's stress-free wurtzite phase (positive is tensile). Its height is free. Values in r²SCAN, PBEsol and LDA are each relaxed again in that functional, on its own lattice. Gaps are between the last filled and the first empty level on four k-points that include Γ, after a search for lower electronic states, and HSE06's are on the r²SCAN+rVV10 structures. Optical permittivities and Born charges are by perturbation theory, on k-points that our DFT code refines. The ions' harmonic response, the stiffness and the Berry phases are by finite differences on a shifted 2×2×2 k-mesh.", "definitions": "Permittivities are relative and at fixed strain, stiffnesses are at fixed field, and piezoelectric constants are the proper ones. All are those of one domain, with no part from moving walls, hopping defects or a change of phase. Axis 3 is c, from a cation to the anion that it bonds along c, and the tensors are averaged about it. d33f = e33/C33 and e31f = e31 − e33·C13/C33 are a clamped film's, kt² = e33²/(e33² + ε₀·ε33·C33), and the sound speed is the longitudinal one at open circuit. Stiffnesses are the slopes of the stress in the strained state, and C13 is that of σ3. The effective polar frequency is that at which one vibration with all the Born charges' strength would give the ions' part of the permittivity. The shifts are means along axis 3, for a field or a strain along it, and linearity is tested only there. Coordinations are Hoppe's effective ones.", "known_errors": ["Mean errors of r²SCAN+rVV10 against measurements at room temperature, with marks that were set beforehand: undoped wurtzites' stiffness, 5% on 15 values (mark 10%); undoped wurtzites' piezoelectric constants, 17% on 6 values (mark 20%); undoped wurtzites' static permittivity, 8% on 5 values (mark 15%); d33 in wurtzite alloys other than AlScN, 57% on 4 values (mark 30%), which misses; their gain in d33, 37% on 6 changes with doping (mark 50%); wurtzites' optical permittivity, 12% on 11 values (mark 10%) and 37% on 5 changes with doping (mark 50%), which misses.", "For ZnO and its alloys alone, the sizes were off by these amounts: static permittivity +12 to +18% (2 values); constants e +9 to +43% (3 values); constants d +71 to +122% (2 values); stiffness −19 to +14% (5 values); optical permittivity +13 to +20% (7 values).", "Most alloys' measured values are films' or resonators', and laboratories differ by up to about half, so that error may not all be the method's. Strained films, GaN's piezoelectric constants and hosts other than AlN, GaN and ZnO weren't checked against measurements.", "Against denser k-meshes, in three alloys, the semilocal permittivities, stiffnesses and e33 moved by 0.2% at most, and the shears' e by under 2%.", "In 8 polar cells VASP, along our DFT code's patterns of shifts, differed on average by 12.6% in the ions' part of ε33, 1.2% in e33 and 0.3% in C33.", "In 12 nitride alloys, the standard deviation between two or three quasi-random arrangements was 0 to 8% in e33, 1 to 12% in d33f and 0 to 5% in ε33."], "phases": {"wurtzite": {"static_permittivity_33": {"r²SCAN+rVV10": 9.7, "r²SCAN": 10.0, "PBEsol": 10.41, "LDA": 9.68}, "static_permittivity_11": {"r²SCAN+rVV10": 8.55, "r²SCAN": 8.67, "PBEsol": 9.25, "LDA": 8.7}, "optical_permittivity_33": {"r²SCAN+rVV10": 3.95, "r²SCAN": 3.92, "PBEsol": 4.41, "LDA": 4.3}, "optical_permittivity_11": {"r²SCAN+rVV10": 3.87, "r²SCAN": 3.85, "PBEsol": 4.31, "LDA": 4.21}, "e33_C_per_m2": {"r²SCAN+rVV10": 1.13, "r²SCAN": 1.01, "PBEsol": 1.06, "LDA": 1.16}, "e31_C_per_m2": {"r²SCAN+rVV10": -0.6, "r²SCAN": -0.56, "PBEsol": -0.58, "LDA": -0.62}, "e15_C_per_m2": {"r²SCAN+rVV10": -0.44, "r²SCAN": -0.41, "PBEsol": -0.42, "LDA": -0.46}, "d33f_pm_per_V": {"r²SCAN+rVV10": 4.47, "r²SCAN": 4.07, "PBEsol": 4.33, "LDA": 4.31}, "e31f_C_per_m2": {"r²SCAN+rVV10": -1.12, "r²SCAN": -1.02, "PBEsol": -1.05, "LDA": -1.14}, "thickness_coupling_kt2_percent": {"r²SCAN+rVV10": 5.5, "r²SCAN": 4.4, "PBEsol": 4.7, "LDA": 5.5}, "C33_GPa": {"r²SCAN+rVV10": 252, "r²SCAN": 248, "PBEsol": 245, "LDA": 268}, "C11_GPa": {"r²SCAN+rVV10": 245, "r²SCAN": 243, "PBEsol": 234, "LDA": 254}, "C12_GPa": {"r²SCAN+rVV10": 134, "r²SCAN": 129, "PBEsol": 125, "LDA": 139}, "C13_GPa": {"r²SCAN+rVV10": 116, "r²SCAN": 112, "PBEsol": 109, "LDA": 122}, "C44_GPa": {"r²SCAN+rVV10": 51, "r²SCAN": 52, "PBEsol": 49, "LDA": 52}, "sound_speed_along_c_km_per_s": {"r²SCAN+rVV10": 7.01, "r²SCAN": 6.93, "PBEsol": 6.89, "LDA": 7.12}, "gap_eV": {"r²SCAN+rVV10": 2.09, "r²SCAN": 2.12, "PBEsol": 1.56, "LDA": 1.69, "HSE06": 3.42}, "lattice_constants_A": {"r²SCAN+rVV10": [3.089, 4.976], "r²SCAN": [3.097, 4.989], "PBEsol": [3.092, 4.992], "LDA": [3.054, 4.937]}, "what_explains_them_in_r²SCAN+rVV10": {"c_over_a": 1.611, "mean_u": 0.3802, "least_and_most_buckling_of_a_column_A": [0.51, 0.82], "volume_per_cation_site_A3": 20.55, "density_g_per_cm3": 5.436, "by_element": {"Zn": {"coordination": 4.0, "bond_A": 1.958, "bader_charge_e": 1.29, "born_charge_11_33_e": [2.03, 2.11], "shift_against_O_pm_per_MV_per_cm": 0.33, "shift_against_O_pm_per_percent_of_strain": 1.41}, "Be": {"coordination": 3.9, "bond_A": 1.686, "bader_charge_e": 1.76, "born_charge_11_33_e": [1.94, 1.95], "shift_against_O_pm_per_MV_per_cm": 0.27, "shift_against_O_pm_per_percent_of_strain": 0.07}, "O": {"coordination": 3.4, "bond_A": 1.843, "bader_charge_e": -1.4, "born_charge_11_33_e": [-2.01, -2.07]}}, "mean_stress_in_the_plane_GPa": 0.0, "effective_polar_frequency_11_33_per_cm": [456, 421], "ions'_part_of_the_permittivity_33": {"linear": 5.75, "between fields of ±1 MV/cm": 5.75}, "with_the_ions_clamped": {"e33_C_per_m2": -0.65, "C33_GPa": 351}, "ions'_part_of_e33_C_per_m2": {"linear": 1.77, "between strains of ±0.5%": 1.77}}}}, "changes": {"from": "ZnO with Be on 25% of the cation sites, stress-free", "the wurtzite phase's static permittivity along c": {"r²SCAN+rVV10": 0.0, "r²SCAN": 0.0, "PBEsol": 0.0, "LDA": 0.0, "methods_agree_on_the_sign": "too close to tell"}, "the wurtzite phase's e33, in C/m²": {"r²SCAN+rVV10": 0.0, "r²SCAN": 0.01, "PBEsol": 0.0, "LDA": 0.0, "methods_agree_on_the_sign": "too close to tell"}, "the wurtzite phase's d33 with its plane clamped, in pm/V": {"r²SCAN+rVV10": -0.01, "r²SCAN": 0.01, "PBEsol": -0.01, "LDA": 0.0, "methods_agree_on_the_sign": "too close to tell"}, "the wurtzite phase's thickness coupling kt², in %": {"r²SCAN+rVV10": -0.1, "r²SCAN": 0.0, "PBEsol": -0.1, "LDA": 0.0, "methods_agree_on_the_sign": "too close to tell"}, "the wurtzite phase's C33, in GPa": {"r²SCAN+rVV10": 0, "r²SCAN": 0, "PBEsol": 0, "LDA": 0, "methods_agree_on_the_sign": "too close to tell"}}, "r²SCAN+rVV10_structure_of_the_wurtzite_phase": {"cell_A": [[9.266, 0.0, 0.0], [0.0, 10.699, 0.0], [0.0, 0.0, 9.952]], "fractional_positions": {"Zn": "0.0080 0.9866 0.9982; 0.1818 0.2439 0.9927; 0.9951 0.1728 0.2467; 0.1700 0.4254 0.2572; 0.0093 0.9964 0.5011; 0.1794 0.2483 0.5075; 0.0049 0.1627 0.7505; 0.1815 0.4200 0.7411; 0.0019 0.5063 0.0073; 0.0056 0.6741 0.2376; 0.1819 0.9114 0.2481; 0.0033 0.5056 0.4928; 0.1850 0.7485 0.4992; 0.0112 0.6706 0.7611; 0.1897 0.9131 0.7542; 0.3390 0.1636 0.2444; 0.4985 0.4226 0.2478; 0.4861 0.2527 0.5105; 0.3401 0.5038 0.9903; 0.4903 0.7543 0.0079; 0.4969 0.9083 0.2472; 0.4887 0.7467 0.4957; 0.4902 0.9177 0.7559; 0.8264 0.2482 0.0037; 0.6568 0.1771 0.2345; 0.6546 0.0059 0.4974; 0.8294 0.2547 0.4939; 0.6511 0.1721 0.7598; 0.8274 0.4175 0.7488; 0.6540 0.4896 0.0099; 0.8245 0.7528 0.0040; 0.8228 0.9154 0.2457; 0.6562 0.4981 0.4957; 0.8290 0.7495 0.4993; 0.6506 0.6539 0.7491; 0.8251 0.9152 0.7582", "Be": "0.1863 0.7523 0.0008; 0.3466 0.0001 0.9980; 0.4935 0.2409 0.9882; 0.3358 0.0045 0.5027; 0.3378 0.1663 0.7534; 0.4899 0.4118 0.7502; 0.3417 0.6583 0.2480; 0.3374 0.5036 0.4985; 0.3359 0.6640 0.7496; 0.6532 0.0061 0.0053; 0.8309 0.4270 0.2547; 0.6645 0.6597 0.2558", "O": "0.0033 0.9949 0.1956; 0.1699 0.2560 0.1896; 0.0048 0.1702 0.4441; 0.1907 0.4258 0.4578; 0.0068 0.9862 0.6992; 0.1900 0.2387 0.7059; 0.9996 0.1615 0.9471; 0.1662 0.4175 0.9376; 0.9819 0.4945 0.2036; 0.1993 0.7391 0.1745; 0.0071 0.6787 0.4342; 0.1945 0.9249 0.4473; 0.0003 0.5008 0.6893; 0.1931 0.7371 0.6939; 0.0235 0.6907 0.9602; 0.1984 0.9070 0.9532; 0.3392 0.0009 0.1606; 0.4897 0.2616 0.1533; 0.3357 0.1443 0.4380; 0.4732 0.4228 0.4429; 0.3384 0.0244 0.6745; 0.4733 0.2610 0.7046; 0.3519 0.1496 0.9267; 0.4955 0.3926 0.9207; 0.3339 0.5196 0.1854; 0.5011 0.7259 0.2062; 0.3338 0.6423 0.4188; 0.4758 0.9235 0.4448; 0.3542 0.5127 0.6849; 0.4767 0.7434 0.6949; 0.3202 0.6755 0.9209; 0.5012 0.9323 0.9538; 0.6583 0.0042 0.1710; 0.8283 0.2789 0.1999; 0.6544 0.1759 0.4306; 0.8316 0.4241 0.4216; 0.6597 0.0028 0.6909; 0.8294 0.2442 0.6904; 0.6446 0.1584 0.9568; 0.8321 0.4205 0.9418; 0.6818 0.5091 0.2071; 0.8072 0.7382 0.2001; 0.6612 0.6675 0.4226; 0.8294 0.9226 0.4413; 0.6385 0.4787 0.6925; 0.8278 0.7407 0.6968; 0.6568 0.6612 0.9430; 0.8052 0.9311 0.9544"}}, "run_times": ["one phase's search with PET-MAD, and its r²SCAN+rVV10 relaxations in our DFT code, 2 runs (96 atoms): 110 to 216 s each on 8 vCPUs (AMD EPYC, Intel Xeon).", "one phase's r²SCAN+rVV10 relaxations in our DFT code as a clamped film, with starts and steps from PET-MAD (96 atoms): 106 s on 8 vCPUs (AMD EPYC).", "r²SCAN+rVV10 relaxations and responses to fields and strains, for 1 phase, in our DFT code (96 atoms): 2,627 s on 16 vCPUs (Intel Xeon).", "the phases relaxed again in r²SCAN, in our DFT code, with steps from PET-MAD (96 atoms): 85 s on 8 vCPUs (Intel Xeon).", "r²SCAN relaxations and responses to fields and strains, for 1 phase, in our DFT code (96 atoms): 2,145 s on 16 vCPUs (AMD EPYC).", "the phases relaxed again in PBEsol, in our DFT code, with steps from PET-MAD (96 atoms): 57 s on 8 vCPUs (AMD EPYC).", "PBEsol relaxations and responses to fields and strains, for 1 phase, in our DFT code (96 atoms): 1,256 s on 16 vCPUs (AMD EPYC).", "the phases relaxed again in LDA, in our DFT code, with steps from PET-MAD (96 atoms): 63 s on 8 vCPUs (AMD EPYC).", "LDA relaxations and responses to fields and strains, for 1 phase, in our DFT code (96 atoms): 1,465 s on 16 vCPUs (AMD EPYC).", "HSE06 single points in our DFT code, with a search for lower electronic states (96 atoms): 13 s on one H100."]}